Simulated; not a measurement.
{"property": "XPS core-level shifts at a defect", "host": "Hf₀.₅Zr₀.₅O₂ in hafnia's polar orthorhombic form, with Hf and Zr in alternate (001) planes", "formula": "HfZrO4", "space_group": "Pc", "defect": "La on a site of Hf next to W on a site of Hf", "symbol": "La_Hf–W_Hf(+1)", "charge": 1, "series": ["Core-level shifts of W in Hf₀.₅Zr₀.₅O₂ in hafnia's polar orthorhombic form, with Hf and Zr in alternate (001) planes", "Core-level shifts of the host's atoms around a guest on a site of Hf next to W on a site of Hf in Hf₀.₅Zr₀.₅O₂ in hafnia's polar orthorhombic form, with Hf and Zr in alternate (001) planes"], "method": "Every value is calculated by DFT, and not measured, in the plane-wave PAW program VASP 6.6.1. The cell has 144 sites, on a lattice from r²SCAN in our DFT code, with one mean-value k-point, a cutoff of 410 eV and the PAW files Hf_sv_GW, La, O, W_sv and Zr_sv. The start is the lowest state of this charge in an earlier search of many sites, shapes and spins, in r²SCAN and HSE06. Its relaxation is in the meta-GGA r²SCAN, as a closed shell. That state's bonds, charges and core levels are used to choose at most three atoms, within 5.5 Å of the defect. On that structure, r²SCAN, the screened hybrid HSE06 and the GGA PBEsol give each one's binding energy as the difference of two total energies (ΔSCF), without and with a whole core hole. Its electron leaves the cell, the valence electrons relax, and the atoms and the other core electrons are held. The hole has no spin, and there is no spin–orbit coupling. Such an energy holds a constant of the PAW file, so only its shift is given, from a reference in the same supercell. Our own code aligns each cell with the perfect one by its far atoms' core levels, and takes out the potential of a charged defect's images, as Kumagai and Oba's point charges (Phys. Rev. B 89, 195205) in the crystal's calculated static permittivity. Bader charges are from critic2, with the smooth valence density summed in the whole density's basins, so they can differ from all-electron ones. The warm-ups start from neutral atoms' density, which in a charged cell draws a harmless warning from VASP's mixer (BRMIX).", "definitions": "A positive shift is to a higher binding energy. It's that between two peaks of one sample, with one Fermi level, in the limit of few defects. A defect that moves the Fermi level also moves all the peaks together, which isn't counted. A charged defect's own potential is counted, with no screening by free carriers or by a nearby defect of the other sign. The initial-state part is from the Kohn–Sham core level in the ground state, and the screening part is the rest, which is negative where the electrons screen the hole better than at the reference. The final state is the one that an SCF with a closed shell reached, and there are no satellites, widths or intensities. Few atoms lie beside a dilute defect, so a shift doesn't show that its peak could be seen. A small v is a vacancy.", "lab_check": "This method missed its lab check, whose mark was a mean miss of 25%. On 36 shifts of a host's atom with one or two known bonds changed, r²SCAN's mean miss was 0.63 eV, or 56% of the measured shifts' mean size (59% in HSE06 and 52% in PBEsol). Of the 34 that were measured at 0.3 eV or more, it gave 33 the right sign and 1 almost no shift, but it gave the smaller shift of Si–H in silicon the wrong sign. All are lines of O, C, Si, Ge or As, so no metal's line was checked, and none was measured at a lone defect in a bulk crystal. They are of the same bond at a surface, at an interface or in a film, where its strain, screening and charge differ. Our shift was too large in 13 of the 14 where our defect was charged (mostly O–H), and too small in 15 of the 22 where it was neutral. On 6 shifts between two forms of a guest, mostly in heavily doped or implanted samples, r²SCAN's mean miss was 2.55 eV (89%), with every sign right. Most of that miss is from two shifts in SiO₂ between forms of opposite charge, which it made about 2.5 times too large.", "known_error": "In our tests in r²SCAN, a cell about twice as large moved 35 shifts at 16 charged defects by a mean 0.02 eV (1.5% of their mean size) and at most 0.08, and 12 shifts at 6 neutral ones by a mean 0.04 eV (6%) and at most 0.15, at a deep defect in silicon. A cutoff of 600 eV with harder PAW files for the light elements moved 20 shifts by a mean 0.01 eV (0.7%). Like atoms' core levels in the perfect cells differ by up to 0.04 eV, and mostly by under 0.01, so a shift of under 0.1 eV means little. Searching 61 defects again, with three times the random moves, found a lower state at 7 of their 183 stable charges (4%).", "notes": ["La's own line isn't given, as charge that falls into its 4f shell splits that line."], "lines": [{"line": "W 4f", "atom": "W1", "which": "the defect's own W", "neighbours_in_r²SCAN": "7 O at 1.81 to 2.23 Å", "Bader_charge_in_r²SCAN_e": 3.04, "against": "the line of W_Hf(+2) in the same crystal", "shift_eV": {"r²SCAN": -0.17, "HSE06": -0.18, "PBEsol": -0.16}, "agreement_between_methods": "The three methods agree on the sign. They span 0.02 eV, or 12% of their mean size.", "parts_in_r²SCAN_eV": {"initial_state": -0.2, "screening": 0.03}, "alignment_and_images_included_in_r²SCAN_eV": -0.07, "reference_sites_in_r²SCAN": [{"neighbours": "7 O at 1.84 to 2.19 Å", "Bader_charge_e": 3.06}]}, {"line": "O 1s", "atom": "O3", "which": "the O whose bonds the defect changes most, or one of several such, which is on or near a site of its own, 1.8 Å from the nearest part of the defect", "neighbours_in_r²SCAN": "1 W at 1.81 Å, 1 Zr at 2.34 Å and 1 La at 2.49 Å", "Bader_charge_in_r²SCAN_e": -1.11, "against": "the line of O on the same kind of site in the perfect crystal", "shift_eV": {"r²SCAN": 1.18, "HSE06": 1.25, "PBEsol": 1.11}, "shift_from_the_mean_line_of_all_its_sites_eV": {"r²SCAN": 0.96, "HSE06": 1.01, "PBEsol": 0.88}, "agreement_between_methods": "The three methods agree on the sign. They span 0.14 eV, or 12% of their mean size.", "parts_in_r²SCAN_eV": {"initial_state": 1.59, "screening": -0.41}, "alignment_and_images_included_in_r²SCAN_eV": 0.2, "reference_sites_in_r²SCAN": [{"share": 0.25, "neighbours": "2 Hf at 2.12 to 2.24 Å and 2 Zr at 2.15 to 2.26 Å", "Bader_charge_e": -1.34, "shift_from_the_mean_eV": 0.21}, {"share": 0.25, "neighbours": "2 Hf at 2.13 to 2.25 Å and 2 Zr at 2.13 to 2.26 Å", "Bader_charge_e": -1.34, "shift_from_the_mean_eV": 0.23}, {"is_this_atom's": true, "share": 0.25, "neighbours": "2 Hf at 2.04 to 2.13 Å and 1 Zr at 2.17 Å", "Bader_charge_e": -1.32, "shift_from_the_mean_eV": -0.22}, {"share": 0.25, "neighbours": "2 Zr at 2.04 to 2.16 Å and 1 Hf at 2.13 Å", "Bader_charge_e": -1.32, "shift_from_the_mean_eV": -0.22}]}, {"line": "Zr 3d", "atom": "Zr17", "which": "of the Zr at and around the defect, the one with the largest initial-state shift, which is on or near a site of its own, 3.5 Å from the nearest part of the defect", "neighbours_in_r²SCAN": "7 O at 2.01 to 2.30 Å", "Bader_charge_in_r²SCAN_e": 2.68, "against": "the line of Zr in the perfect crystal", "shift_eV": {"r²SCAN": 0.22, "HSE06": 0.24, "PBEsol": 0.21}, "agreement_between_methods": "The three methods agree on the sign. They span 0.03 eV, or 13% of their mean size.", "parts_in_r²SCAN_eV": {"initial_state": 0.23, "screening": -0.01}, "alignment_and_images_included_in_r²SCAN_eV": 0.19, "reference_sites_in_r²SCAN": [{"neighbours": "7 O at 2.04 to 2.26 Å", "Bader_charge_e": 2.67}]}], "structure_in_r²SCAN": {"shape": "One W lies on a 7-fold site of Hf, with 7 O at 1.81 to 2.23 Å. One La lies on a 7-fold site of Hf, with 8 O at 2.21 to 2.95 Å. Those two atoms are 3.86 Å apart.", "largest_force_eV_per_Å": 0.03, "triplet_above_the_closed_shell_at_this_structure_and_k_point_eV": 3.24, "nearest_and_most_shifted_atoms": {"columns": "atom, x, y and z (Å from the defect's middle), Bader charge (e), and initial-state shift (eV; O 1s, W 4f and Zr 3d) from its own site in the perfect crystal, or for one of the defect's own atoms from its reference", "rows": ["W1 1.400 1.328 -0.027 +3.04 -0.20", "La2 -1.400 -1.327 0.027 +2.15 –", "O3 0.635 -0.131 -0.769 -1.11 +1.59", "O4 2.303 2.576 -1.222 -1.23 +1.10", "O5 1.838 0.333 1.612 -1.23 +0.85", "O6 0.096 2.221 1.150 -1.25 +0.91", "O7 3.106 0.388 -0.627 -1.25 +0.63", "O8 2.616 2.631 1.204 -1.31 +0.47", "O9 -2.271 0.483 -0.900 -1.30 -0.17", "O10 -0.206 2.257 -1.265 -1.30 +0.30", "O11 -2.791 -2.550 1.356 -1.32 -0.09", "O12 -0.673 -0.379 2.082 -1.30 -0.03", "O13 -0.100 -2.824 -1.345 -1.35 -0.08", "O14 -2.992 -2.542 -1.339 -1.33 -0.02", "O15 0.033 -2.836 1.339 -1.32 -0.06", "O16 -3.316 0.197 1.675 -1.34 +0.23", "Zr17 1.044 3.669 2.528 +2.68 +0.23", "O18 2.600 -2.402 -3.850 -1.33 +0.23"]}, "references": {"W_Hf(+2)": "One W lies on a 7-fold site of Hf, with 7 O at 1.84 to 2.19 Å."}, "primitive_cell_Å": ["0.0000 5.0511 0.0000", "-0.0077 0.0000 5.0781", "5.2654 0.0000 -0.0080"], "supercell_matrix": [[-2, 1, -1], [1, -2, -1], [-1, -2, 1]], "nearest_image_Å": 12.5}, "run_times": ["r²SCAN relaxation in VASP, with core levels and a triplet's single point, 2 runs (144 atoms): 1,136 to 1,858 s each on 16 vCPUs (AMD EPYC, Intel Xeon).", "r²SCAN relaxation of the perfect cell in VASP, with core levels (144 atoms): 748 s on 16 vCPUs (AMD EPYC).", "r²SCAN single point in VASP, and its Bader charges in critic2, 3 runs (144 atoms): 243 to 440 s each on 16 vCPUs (AMD EPYC, Intel Xeon).", "r²SCAN single points without a core hole and with each, in VASP, from a semilocal warm-up, 4 runs (144 atoms): 470 to 1,946 s each on 16 vCPUs (AMD EPYC, Intel Xeon).", "HSE06 single point without a core hole, in VASP, from a semilocal warm-up, 3 runs (144 atoms): 1,276 to 2,000 s each on 16 vCPUs (AMD EPYC, Intel Xeon).", "HSE06 single point with a core hole, in VASP, from a semilocal warm-up, 9 runs (144 atoms): 953 to 2,283 s each on 16 vCPUs (AMD EPYC, Intel Xeon).", "PBEsol single points without a core hole and with each, in VASP, from a semilocal warm-up, 4 runs (144 atoms): 350 to 577 s each on 16 vCPUs (AMD EPYC, Intel Xeon).", "PBEsol single point without a core hole, in VASP, from a semilocal warm-up (144 atoms): 122 s on 16 vCPUs (AMD EPYC)."]}